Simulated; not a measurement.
{"formula": "Rb4U3SnS12", "space_group": "Im-3m", "property": "electric field gradients and quadrupole couplings", "method": {"name": "r²SCAN+rVV10", "program": "dft", "known_error": "In our tests on 74 crystals, 83 quadrupole couplings of various elements lay typically 10% from the measured ones, and within 25% four times in five, though small ones can be far off."}, "notes": ["The gradients are for atoms at rest. Vzz is the tensor's principal value of largest size. A coupling is the size of eQVzz/h, for the isotope's tabulated quadrupole moment Q (Stone, IAEA, INDC(NDS)-0833, 2021). A site's number counts its element's sites in the structure's order.", "Spin–orbit coupling is left out, which can move the gradients at and beside U and Sn. In our tests it moved some heavy elements' by next to nothing, and Bi's in Bi₂Se₃ by over half.", "The remaining notes are on the crystal's structure and ground state.", "The ground state's two gaps alone don't show whether spin–orbit coupling has inverted the bands.", "With spin–orbit coupling a gap in r²SCAN+rVV10 is usually too narrow, unless the bands are inverted, so it needn't be nearer the real one than the gap without."], "caution": "The crystal's structure or ground state is in some doubt; see the notes after the results.", "values": {"sites": {"Rb": {"Vzz_1e21_V_per_m2": 0.39, "asymmetry": 0.0, "Vzz_axis": "along ⟨111⟩", "isotope": "87Rb", "quadrupole_coupling_size_MHz": 1.25, "highest_NQR_line_MHz": 0.625}, "U": {"Vzz_1e21_V_per_m2": null}, "Sn": {"Vzz_1e21_V_per_m2": 0.0}, "S1": {"Vzz_1e21_V_per_m2": -0.034, "asymmetry": 0.0, "isotope": "33S", "quadrupole_coupling_size_MHz": 0.057, "highest_NQR_line_MHz": 0.028}, "S2": {"Vzz_1e21_V_per_m2": 4.62, "asymmetry": 0.0, "isotope": "33S", "quadrupole_coupling_size_MHz": 7.75, "highest_NQR_line_MHz": 3.87}}}, "structure": {"cell": {"a": 10.31}, "sites": [["Rb", "8c", 0.25, 0.25, 0.25], ["U", "6b", 0, 0.5, 0.5], ["Sn", "2a", 0, 0, 0], ["S", "12d", 0.25, 0, 0.5], ["S", "12e", 0.2615, 0, 0]], "relaxed_in": "r²SCAN+rVV10", "starting_structure": "a calculated one from the Alexandria database"}, "ground_state": {"method": "r²SCAN+rVV10", "program": "dft", "energy_above_hull_meV_per_atom": 84, "magnetic_order": "none"}, "notes_on_the_results": {"notes": ["In 10²¹ V/m², Vzz comes out as −1.31 (asymmetry 0.00) at U. That isn't given as a value, since the f shell may be partly filled, and this calculation can't be relied on for which of its orbitals are filled.", "Among the atoms of Rb, Vzz lies along 4 different directions.", "The remaining notes are on the crystal's structure and ground state.", "In r²SCAN+rVV10, a gap as narrow as this crystal's is often half the real one, or less."]}, "run_times": {"this_property": ["r²SCAN+rVV10 single point with electric field gradients (20 atoms, 5×5×5 k-mesh): 1.7 min on 4 vCPUs (Intel Xeon)."]}}